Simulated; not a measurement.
{"formula": "CaCdSn2Se4", "space_group": "P2/m", "property": "point defect", "of": {"defect": "N on Se's site", "site": ["Se", "2m", 0.2599, 0, 0.764]}, "method": {"name": "r²SCAN+rVV10 supercell at one k-point, searched from several starting structures in PBEsol, corrected for its size, and set against HSE06's band edges", "program": "VASP 6.6.1, with our DFT code for the band edges and the permittivity, and pydefect 0.10.1 for the correction", "known_error": "Twenty-four acceptors' levels were 0.26 eV from measured ones on average, and mostly too deep; formation energies were 0.5 eV off for Schottky and Frenkel pairs, nearly all in halides, and a like calculation of neutral oxygen vacancies was 0.8 eV off; those tests had no host whose gap r²SCAN closes."}, "notes": ["The values leave out spin–orbit coupling."], "caution": "Some of these results are doubtful; see the notes after them.", "values": {"host_band_gap_eV": 0.27, "stable_charges": [0, -1], "transition_levels": [{"charges": "0/-1", "above_valence_band_eV": 0.0, "below_conduction_band_eV": 0.27, "kind": "shallow acceptor"}], "formation_energy_with_fermi_level_at_valence_band_top_eV": {"0": 2.59, "-1": 2.59}, "formation_energy_with_fermi_level_in_mid_gap_eV": 2.46, "growth_for_these_energies": {"favours_the_defect": "most", "chemical_potentials_from_elements_at_0_K_eV": {"N": -1.03, "Se": -0.96}, "in_equilibrium_with": ["the phases into which the crystal would decompose, in its place", "N₂ gas at 1000 K and 1 bar", "elemental Sn", "solid SnSe from the Materials Project"]}}, "structure": {"cell": {"a": 7.232, "b": 4.174, "c": 7.271, "beta": 109.65}, "sites": [["Ca", "1a", 0, 0, 0], ["Cd", "1e", 0.5, 0.5, 0], ["Sn", "1f", 0, 0.5, 0.5], ["Sn", "1g", 0.5, 0, 0.5], ["Se", "2m", 0.2599, 0, 0.764], ["Se", "2n", 0.2494, 0.5, 0.2411]], "relaxed_in": "r²SCAN+rVV10", "starting_structure": "a calculated one from the Alexandria database"}, "ground_state": {"method": "r²SCAN+rVV10", "program": "our DFT code", "energy_above_hull_meV_per_atom": 81, "magnetic_order": "none"}, "notes_on_the_results": {"notes": ["Charges from +1 to −1 were calculated, in a supercell of 48 atoms whose images lie 11.0 Å apart. There, at one mean-value k-point, away from Γ, VASP relaxed ten defect structures with PBEsol, and then, with r²SCAN+rVV10, the best at each charge that the defect held. A relaxation stops, often at its first step in the second functional, once it is predicted to gain under 4 meV more in the first or 8 meV in the second, and that gain is counted. One that runs out of steps may have up to 50 meV left. The size correction (after Kumagai and Oba) uses a static permittivity of 91 to 124 by axis, from our DFT code's perturbation theory with r²SCAN. That functional gives this crystal next to no gap, so the permittivity is a rough one, from a coarse k-mesh that avoids the points of high symmetry, and with the response to a field in HSE06. Of two sites it is on the one that is lowest at a charge of −1, by 0.35 eV in PBEsol. Its other charges were started only there, and on another site its levels may differ.", "Aligned by the mean electrostatic potential, HSE06's valence-band top lies 0.16 eV below r²SCAN+rVV10's, and its conduction-band bottom 0.14 eV above r²SCAN+rVV10's, whose bands overlap by 0.02 eV with the supercell's settings. Since its bands meet or nearly do, r²SCAN+rVV10's edges needn't be the same states as HSE06's, so whatever rests on them is rough. Unless it is said below, a deep level stays put while those edges move, so its depth changes by that edge's shift.", "The level (0/−1) is shallow: no deeper state of its hole was found by a search that began in PBEsol, and a hydrogen-like model with a calculated band mass of 0.33 free-electron masses binds it by under 0.01 eV. No positive state was found to be stable in the gap (though the crossing (+1/−1) lies only 0.24 eV inside the valence band).", "At a charge of −1, it has 3 Sn at 2.22 to 2.31 Å and 1 Cd at 2.24 Å, where Se had 2 Cd at 2.88 Å, 1 Ca at 2.94 Å and 3 Sn at 2.99 to 3.02 Å (of which 1 Ca is now 3.52 Å away and 1 Cd is now 3.74 Å away), and lies 0.6 Å off the site, and one Cd atom has moved 1.1 Å towards the defect's site.", "At a charge of +1 it or the atoms near it can rearrange, but the best such structure that was found misses being stable by 0.47 eV where it comes nearest: it has 3 Sn at 2.12 to 2.28 Å and 1 Ca at 2.57 Å, where Se had 2 Cd at 2.88 Å, 1 Ca at 2.94 Å and 3 Sn at 2.99 to 3.02 Å (of which 2 Cd are now 3.82 to 3.97 Å away), and lies 0.9 Å off the site, and one Sn atom has moved 0.8 Å towards the defect's site.", "These energies put the crystal 81 meV per atom above its competing phases of other formulas, so it is taken as level with them, which narrows the chemical potentials' range or fixes them.", "These numbers aren't settled, and are only for information. With the Fermi level at the valence-band top, the formation energy came out at 3.07 eV at a charge of +1.", "N₂ is taken as no richer than at 1000 K and 1 bar, and all else is at 0 K. No growth is in equilibrium with so unstable a crystal. Its own atoms' chemical potentials are on average 0.08 eV higher than those that are used, and one element's may be many times that, which would shift the formation energies, but not the levels.", "With so narrow a gap in r²SCAN the bands are far from parabolic, so the band mass is rough, and so is a shallow level's depth. Only the nearest neighbours are listed, so longer bonds may be left out.", "The remaining notes are on the crystal's structure and ground state.", "The ground state's bands, in r²SCAN+rVV10, touch or overlap only slightly, and that functional can close a real gap."]}, "run_times": {"this_property": ["Our DFT code, r²SCAN single point, 2 runs (8 atoms): 12 s (48 k-points) and 30 s (200 k-points) on 4 vCPUs (Intel Xeon).", "Our DFT code, r²SCAN single point with band energies, 2 runs (8 atoms, 120 k-points): 12 s (bands at 193 k-points) and 49 s (bands at 951 k-points) on 16 vCPUs.", "Our DFT code, r²SCAN single point with band energies, 2 runs (8 atoms): 22 s (120 k-points, bands at 10 k-points) and 24 s (96 k-points, bands at 4 k-points) on 4 vCPUs (Intel Xeon).", "Our DFT code, HSE06 single point with band energies, 2 runs (8 atoms, 80 k-points): 1.9 min (bands at 2 k-points) and 3.8 min (bands at 5 k-points) on 16 vCPUs.", "Our DFT code, r²SCAN DFPT permittivity and Born charges with their ground state (8 atoms, 48 k-points): 2.9 min on 16 vCPUs (Intel Xeon).", "Our DFT code, HSE06 DFPT permittivity and Born charges with their ground state (8 atoms, 48 k-points): 14 min on 32 vCPUs (Intel Xeon).", "Our DFT code, r²SCAN DFPT Γ-point phonons with their ground state (8 atoms, 48 k-points): 8.3 min on 16 vCPUs (Intel Xeon).", "pydefect, finite-size charge corrections, 9 runs: 2 to 3 s each on 4 vCPUs (AMD EPYC), summing to 26 s.", "Its runs, timed or not, include those on the perfect crystal, and any on an element, but not those behind its hull of competing phases."]}}